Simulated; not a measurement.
{"formula": "BaPdS2", "space_group": "Cmcm", "property": "point defect", "of": {"defect": "La on Ba's site"}, "method": {"name": "HSE06 supercell at one k-point, with the atoms held where r²SCAN+rVV10 left them after a search in PBEsol, and corrected for its size", "program": "VASP 6.6.1, with our DFT code for the band gap and the permittivities, and pydefect 0.10.1 for the correction", "known_error": "Twenty donors' levels were 0.13 eV from measured ones on average, but the eight deeper than 0.1 eV were 0.3 off and the worst 1.2."}, "notes": ["Charges from +1 to −1 were calculated, in a supercell of 48 atoms whose images lie 10.7 Å apart. There, at one mean-value k-point, away from Γ, VASP relaxed eleven defect structures with PBEsol, and then, with r²SCAN+rVV10, the best at each charge that the defect held. A relaxation stops, often at its first step in the second functional, once it is predicted to gain under 4 meV more in the first or 8 meV in the second, and that gain is counted. One that runs out of steps may have up to 50 meV left. The size correction (after Kumagai and Oba) uses a static permittivity of 10 to 27 by axis, from our DFT code's perturbation theory with r²SCAN. That functional gives this crystal a direct gap of only 0.32 eV, so the permittivity is a rough one, from a coarse k-mesh that avoids the points of high symmetry.", "Only the nearest neighbours are listed, so longer bonds may be left out."], "caution": "Some of these results are doubtful; see the notes after them.", "values": {"host_band_gap_eV": 1.19, "stable_charges": [1, 0], "further_charges_may_be_stable": true, "transition_levels": [{"charges": "+1/0", "above_valence_band_eV": null, "below_conduction_band_eV": null}]}, "structure": {"cell": {"a": 6.782, "b": 10.663, "c": 5.6}, "sites": [["Ba", "4c", 0, 0.3496, 0.25], ["Pd", "4a", 0, 0, 0], ["S", "8g", 0.2374, 0.0965, 0.25]], "relaxed_in": "r²SCAN+rVV10", "starting_structure": "a calculated one from the Materials Project"}, "ground_state": {"method": "r²SCAN+rVV10", "program": "our DFT code", "energy_above_hull_meV_per_atom": 15, "magnetic_order": "none"}, "notes_on_the_results": {"notes": ["VASP then ran HSE06 on two of the defect's structures and on the perfect cell, with the atoms held. Those are the states that were stable in r²SCAN or might become so, with any other spin that lay lowest in PBEsol but that neither of the two could hold, and the hybrid hasn't tested any other charge. The valence-band top is the perfect cell's highest level, moved by r²SCAN's step from its k-point to the true top, and the gap of 1.2 eV is HSE06's by our DFT code.", "As the Fermi level rises through the gap, the defect's charge goes from +1 to 0. (+1/0) isn't settled: at a charge of 0, not every starting structure settled in the search for a distortion that traps its electron. It isn't known whether the defect can turn negative.", "Counting from the valence-band top, the study from r²SCAN+rVV10's energies, in the same gap, has (+1/0) not settled.", "At a charge of +1, it has 8 S at 2.98 to 3.53 Å, where Ba had 8 S at 3.14 to 3.37 Å, and lies 0.3 Å off the site.", "In HSE06 some of the charge is in a band at a charge of 0, so that state is left out.", "Where La has a partly filled d or f shell, its levels are less sure, since its structures and spins come from semilocal functionals, and a hybrid too can misplace such a shell. At a charge of −1 the extra electrons spread widely from each of the search's usual starting structures that settled in PBEsol, whose conduction band lies too low. So four distorted starting structures were relaxed again at a k-point where that band lies 0.19 eV higher. None gave a settled structure with those electrons localised in the gap. A DX centre isn't ruled out.", "These further numbers aren't settled. A state at a charge of 0 isn't counted, since some of the charge is in a band. If it is counted, then by HSE06's own states, at +1 and 0, (+1/0) lies 0.08 eV inside the conduction band. The energy of so spread an electron depends on the cell. At its one k-point, the perfect crystal's lowest empty level lies 0.30 eV above the conduction-band bottom, and the electron gains up to 0.11 eV by exchange with itself.", "The remaining notes are on the crystal's structure and ground state.", "In r²SCAN+rVV10, a gap as narrow as this crystal's is often half the real one, or less."]}, "run_times": {"this_property": ["Our DFT code, r²SCAN single point, 2 runs (8 atoms): 9 s (48 k-points) and 11 s (192 k-points) on 4 vCPUs (AMD EPYC).", "Our DFT code, r²SCAN single point with band energies, 3 runs (8 atoms): from 6 s (105 k-points, bands at 4 k-points) to 20 s (120 k-points, bands at 108 k-points) on 4 vCPUs (AMD EPYC), summing to 37 s.", "Our DFT code, HSE06 single point with band energies (8 atoms, 105 k-points, bands at 1 k-point): 78 s on 16 vCPUs (AMD EPYC).", "Our DFT code, r²SCAN DFPT permittivity and Born charges with their ground state (8 atoms, 48 k-points): 3.3 min on 4 vCPUs (AMD EPYC).", "Our DFT code, r²SCAN DFPT Γ-point phonons with their ground state (8 atoms, 48 k-points): 5.0 min on 16 vCPUs (AMD EPYC).", "pydefect, finite-size charge corrections, 10 runs: 2 to 3 s each on 4 vCPUs, summing to 21 s.", "Its runs, timed or not, include those on the perfect crystal, and the semilocal search for the defect's structures."]}}